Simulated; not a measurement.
{"formula": "CaRu4P12", "space_group": "Im-3", "property": "orbital make-up of the electronic states", "method": {"name": "r²SCAN, with Löwdin's projections of the states", "program": "our DFT code", "known_error": "In our tests on 61 crystals, our DFT code and VASP agreed within 0.05 eV on a centre and 1 point on a share nine times in ten, but another choice of orbitals often changes a share by 10 to 60% of itself, and typically moves a centre by 0.1 eV, or by 0.3 for an early metal's d and 0.7 for a metal's p."}, "notes": ["Our DFT code projects the states on free atoms' orbitals, made orthogonal by Löwdin's method, and our own script averages over energy, so counts and shares are approximate.", "A shell's centre is the mean energy of the middle 80% of its filled states, over all its element's atoms, and its marks are the means around their 10% and 90% points. Its count includes its share of the bonds, so a formally empty shell has one too.", "Energies are from the Fermi level, and states are counted down to −12 eV, or −17 for P 3p. A shell may have gaps between its marks, so its centre is a mean and needn't be a level. Weight in a distant band can pull a mark far out, and the centre too.", "Densities of states are of both spins, and are converged to about 5%, except beside narrow peaks and in dips. Those at the Fermi level are averaged over about 0.1 eV, so beside a steep edge they take in its tail.", "The rest of the states lies in shells that aren't named, such as most elements' outer s, or in no orbital, as between the atoms. Most metals' empty p shells aren't projected on, so their neighbours' counts and shares take in part of that weight.", "The empty d shell of Ca is projected on for the shares, and not for the counts.", "The d shell of Ca is wide enough to take in part of the neighbours' states, so its weight at the Fermi level can be too high."], "values": {"filled_shells": {"Ru 4d": {"electrons_per_atom": 7.5, "centre_eV": -2.1, "lower_mark_eV": -5.6, "upper_mark_eV": -0.4}, "P 3p": {"electrons_per_atom": 3.4, "centre_eV": -3.69, "lower_mark_eV": -8.5, "upper_mark_eV": -0.7}}, "states_at_the_fermi_level_per_eV_per_atom": 0.2, "mean_states_per_eV_per_atom_in_ranges_from_the_fermi_level": {"−1.5 to 0 eV": 0.94, "−0.3 to 0 eV": 0.78, "0 to 0.3 eV": 0.099, "0 to 1.5 eV": 0.077}, "shares_at_the_fermi_level_percent": {"P 3p": 51, "Ru 4d": 40, "Ca 3d": 3, "the rest": 5}, "states_at_the_fermi_level_per_eV_per_atom_of_its_element": {"Ca 3d": 0.11, "Ru 4d": 0.35, "P 3p": 0.15}}, "structure": {"cell": {"a": 8.059}, "sites": [["Ca", "2a", 0, 0, 0], ["Ru", "8c", 0.25, 0.25, 0.25], ["P", "24g", 0, 0.1426, 0.3589]], "relaxed_in": "r²SCAN", "starting_structure": "a calculated one from the Alexandria database"}, "ground_state": {"method": "r²SCAN", "program": "our DFT code", "energy_above_hull_meV_per_atom": 29, "magnetic_order": "none"}, "notes_on_the_results": {"notes": ["Within 1.5 eV of the Fermi level the density of states, per eV and atom and averaged over about 0.1 eV, is highest (1.23) at −0.75 eV. It stays above half of that from −2.33 to −0.08 eV, which reaches beyond those 1.5 eV. Within 1.5 eV of the Fermi level it is lowest (0.010) at the upper end of that range."]}, "run_times": {"this_property": ["Our DFT code, r²SCAN single point with density of states, 2 runs (17 atoms, 6×6×6 k-mesh, 12×12×12 k-mesh for the density of states): 14 s each on 16 vCPUs (AMD EPYC).", "Of these, the runs added for the analysis of the shells (methods run: r²SCAN) used 3.7 vCPU-minutes.", "Of these, the runs added for the analysis of the Fermi level (methods run: r²SCAN) used 3.7 vCPU-minutes.", "A calculation may also rest on runs that weren't added for it."]}}